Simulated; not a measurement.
{"formula": "CaF2", "space_group": "Fm-3m", "property": "a dopant's or impurity's charge states, levels and formation energy", "of": {"defect": "Ga on Ca's site"}, "series": ["Guests on Ca's site in CaF2 (Fm-3m)", "Ga on Ca's site in different crystals"], "results": {"r²SCAN": {"method": {"name": "r²SCAN supercell at one k-point, searched from several starting structures in PBEsol, corrected for its size, and set against HSE06's band edges, with the energies of the states that are stable or nearly so from a larger supercell of 117 atoms", "program": "VASP 6.6.1 for the supercells and the alignment of the band edges, and our DFT code for the host's permittivities, gap in HSE06 and competing phases, with our own scripts for the search, the relaxations and the size correction", "known_error": "As it's run here, 16 levels of single donors were 0.12 eV from measured ones on average, or 39% of their mean depth. It gave no value for 4 more, which may be the harder ones. The tests of the method as it's run here weren't blind: the calculation, and our rules for which values count, were refined after results on those cases had been seen, though nothing was fitted to them. With earlier builds and no larger supercell, a blind test missed our pass mark on 20 donors, whose depths were 0.15 eV from measured ones on average (75% of the mean depth). Formation energies were checked only for 8 interstitial 3d metals in Si, and were 0.43 eV (16%) from measured ones on average, and mostly too low.", "formation_energies": "They are VASP's, all lowered by 0.14 eV, which is our DFT code's difference from it on single points at a charge of +1, each with its own elements. That is because VASP's PAW files here are lighter. At a charge of −1 the shifted energy still lies about 0.12 eV below our DFT code's."}, "values": {"host_band_gap_in_HSE06_eV": 9.44, "stable_charges": [1, -1, -3, -4], "transition_levels": [{"charges": "+1/-1", "above_valence_band_eV": 5.75, "below_conduction_band_eV": 3.7}, {"charges": "-1/-3", "above_valence_band_eV": 9.25, "below_conduction_band_eV": 0.2}, {"charges": "-3/-4", "above_valence_band_eV": 9.33, "below_conduction_band_eV": 0.11}], "formation_energy_with_fermi_level_at_valence_band_top_eV": {"+1": -4.11, "0": 1.98, "-1": 7.38, "-2": 16.88, "-3": 25.88, "-4": 35.21, "-5": 45.26}, "formation_energy_with_fermi_level_in_mid_gap_eV": 0.61, "growth_for_these_energies": {"favours_the_defect": "most", "chemical_potentials_from_elements_at_0_K_eV": {"Ga": 0.0, "Ca": -4.95}, "in_equilibrium_with": ["elemental Ga", "solid CaGaF₅ (structure by analogy)"]}, "unpaired_electrons": {"+1": 0, "-1": 0, "-3": 0, "-4": 1}, "capture_of_a_carrier": {"charge_before": -1, "captures": "hole", "zero_phonon_line_eV": 5.41, "relaxation_energy_eV": 2.06, "mean_phonon_energy_meV": 39, "huang_rhys_factor": 52.6, "classical_barrier_to_nonradiative_capture_eV": 1.36, "emission_peak_if_radiative_eV": 3.35, "emission_width_at_300_K_eV": 0.84}}, "bader_charges": {"method": "Bader's partition of r²SCAN's density in our DFT code, on VASP's structures and spins, in units of e. They are usually much smaller than formal charges.", "by_the_cell's_charge": {"+1": {"guest": 2.19, "atom_that_it_replaces": 1.69, "nearest_neighbours": [{"element": "F", "count": 4, "mean_charge": -0.79, "in_the_perfect_crystal": -0.85}]}, "−1": {"guest": 0.91, "atom_that_it_replaces": 1.69, "nearest_neighbours": [{"element": "F", "count": 8, "mean_charge": -0.85, "in_the_perfect_crystal": -0.85}]}, "−3": {"guest": -0.45, "atom_that_it_replaces": 1.69, "nearest_neighbours": [{"element": "F", "count": 3, "mean_charge": -0.86, "in_the_perfect_crystal": -0.85}]}, "−4": {"guest": -1.07, "atom_that_it_replaces": 1.69, "nearest_neighbours": [{"element": "F", "count": 2, "mean_charge": -0.86, "in_the_perfect_crystal": -0.85}]}}}, "second_code": {"method": "Our DFT code repeated the stable states in r²SCAN as single points on VASP's structures and spins, with its own PAW files and its own energies of the elements. It then searched each for a lower electronic state, with the spin free and the atoms held. The structures, the band edges, any change in a larger supercell and any hydrogen-like estimate are taken from the first calculation, so those aren't checked.", "levels_above_valence_band": {"(+1/−1)": {"VASP_eV": 5.75, "dft_eV": 5.81, "difference_as_percent_of_the_gap": 0.6}, "(−1/−3)": {"VASP_eV": 9.25, "dft_eV": 9.2, "difference_as_percent_of_the_gap": -0.5}, "(−3/−4)": {"VASP_eV": 9.33, "dft_eV": 9.26, "difference_as_percent_of_the_gap": -0.8}}, "formation_energy_from_the_elements_in_mid_gap": {"VASP_eV": 5.7, "dft_eV": 5.56, "difference_as_percent": -2.5}, "search_by_charge": {"+1": "It found no state more than 0.05 eV lower.", "−1": "It found no state more than 0.05 eV lower.", "−3": "It found no state more than 0.05 eV lower.", "−4": "It found no state more than 0.05 eV lower."}}, "g0w0": {"method": "Our DFT code ran G₀W₀ from r²SCAN, without spin–orbit coupling, on the host's own cell, with a k-mesh of 4×4×4, and on the defect's closed shells, with the supercell's 60 sites and one k-point. A closed shell's quasiparticle gives the level with the atoms held, and our own code corrects that for the cell's size, taking its charge as a point. VASP's energy of the relaxation that follows is added where an electron leaves, and subtracted where one arrives. A level that takes several electrons at once is the mean of its steps. These levels weren't converged in the cell's size or checked against measurements, and a d or f level can depend strongly on the functional from which G₀W₀ starts.", "host's_gap_eV": 11.57, "levels": {"(+1/−1)": {"r²SCAN's_level_as_percent_of_HSE06's_gap": 61, "G₀W₀'s_level_above_its_valence_band_eV": 7.17, "as_percent_of_its_gap": 62, "steps": [{"from_charge": 1, "to_charge": 0, "G₀W₀'s_level_with_the_atoms_held_eV": 10.34, "r²SCAN's_relaxation_energy_eV": 2.57, "change_in_a_larger_supercell_eV": -0.03}, {"from_charge": -1, "to_charge": 0, "G₀W₀'s_level_with_the_atoms_held_eV": 4.5, "r²SCAN's_relaxation_energy_eV": 2.06, "change_in_a_larger_supercell_eV": 0.04}]}, "(−1/−3)": {"r²SCAN's_level_as_percent_of_HSE06's_gap": 98, "G₀W₀'s_level_above_its_valence_band_eV": 10.98, "as_percent_of_its_gap": 95, "steps": [{"from_charge": -1, "to_charge": -2, "G₀W₀'s_level_with_the_atoms_held_eV": 12.64, "r²SCAN's_relaxation_energy_eV": 1.18, "change_in_a_larger_supercell_eV": -0.07}, {"from_charge": -3, "to_charge": -2, "G₀W₀'s_level_with_the_atoms_held_eV": 8.81, "r²SCAN's_relaxation_energy_eV": 1.68, "change_in_a_larger_supercell_eV": 0.09}]}, "(−3/−4)": {"r²SCAN's_level_as_percent_of_HSE06's_gap": 99, "G₀W₀'s_level_above_its_valence_band_eV": 10.96, "as_percent_of_its_gap": 95, "steps": [{"from_charge": -3, "to_charge": -4, "G₀W₀'s_level_with_the_atoms_held_eV": 12.04, "r²SCAN's_relaxation_energy_eV": 1.18, "change_in_a_larger_supercell_eV": 0.1}]}}}}, "HSE06": {"method": {"name": "HSE06 supercell at one k-point, with the atoms relaxed from where r²SCAN left them after a search in PBEsol, and corrected for its size, with r²SCAN's changes of energy in a larger supercell of 117 atoms", "program": "Our DFT code, after the semilocal runs in VASP 6.6.1, with our own scripts for the search, the relaxations and the size correction", "known_error": "As it's run here, 19 levels of single donors were 0.10 eV from measured ones on average, or 32% of their mean depth. It gave no value for 1 more, which may be the harder ones. The tests of the method as it's run here weren't blind: the calculation, and our rules for which values count, were refined after results on those cases had been seen, though nothing was fitted to them. With an earlier build of VASP, no larger supercell and the atoms held, a blind test missed our pass mark on 20 donors, whose depths were 0.13 eV from measured ones on average (59% of the mean depth)."}, "values": {"host_band_gap_eV": 9.44, "stable_charges": [1, -1, -3, -4], "transition_levels": [{"charges": "+1/-1", "above_valence_band_eV": 5.88, "below_conduction_band_eV": 3.57}, {"charges": "-1/-3", "above_valence_band_eV": 9.37, "below_conduction_band_eV": 0.07}, {"charges": "-3/-4", "above_valence_band_eV": 9.4, "below_conduction_band_eV": 0.05}]}}, "DD-RSH-CAM": {"method": {"name": "DD-RSH-CAM supercell at one k-point, with the atoms relaxed from where r²SCAN left them after a search in PBEsol, and corrected for its size, with r²SCAN's changes of energy in a larger supercell of 117 atoms", "program": "Our DFT code, after the semilocal runs in VASP 6.6.1, with our own scripts for the search, the relaxations and the size correction", "known_error": "As it's run here, 20 levels of single donors were 0.15 eV from measured ones on average, or 50% of their mean depth, and mostly too deep. The tests of the method as it's run here weren't blind: the calculation, and our rules for which values count, were refined after results on those cases had been seen, though nothing was fitted to them. With an earlier build of VASP, no larger supercell and the atoms held, a blind test missed our pass mark on 17 donors, whose depths were 0.19 eV from measured ones on average (79% of the mean depth)."}, "values": {"host_band_gap_eV": 13.34, "stable_charges": [1, -1, -3, -4, -5], "further_charges_may_be_stable": true, "transition_levels": [{"charges": "+1/-1", "above_valence_band_eV": 8.98, "below_conduction_band_eV": 4.36}, {"charges": "-1/-3", "above_valence_band_eV": 12.14, "below_conduction_band_eV": 1.2}, {"charges": "-3/-4", "above_valence_band_eV": 12.16, "below_conduction_band_eV": 1.19}, {"charges": "-4/-5", "above_valence_band_eV": 12.81, "below_conduction_band_eV": 0.53}]}}}, "agreement": "The functionals r²SCAN, HSE06 and DD-RSH-CAM agree that this defect can turn positive (a donor level) or negative (an acceptor level), but not on its charges: in r²SCAN and HSE06 it is stable at a charge of +1, −1, −3 and −4; in DD-RSH-CAM at +1, −1, −3, −4 and −5. A level counts here however deep it is, and needn't dope the crystal. Further charges may be stable in DD-RSH-CAM. Of the levels that can be compared, (−3/−4) differs most: r²SCAN, HSE06 and DD-RSH-CAM put it 99%, 100% and 91% of the way up their gaps, and differ by 9% of the gap. These results aren't independent: the hybrids start from r²SCAN's structures and spins, or from each other's, and try no other charge, and r²SCAN takes HSE06's band edges.", "formation_energy_from_the_elements_in_mid_gap": {"about": "The guest comes from its element at 0 K, and any atom that it replaces returns to its own, so no compound limits their chemical potentials. The Fermi level is in the middle of HSE06's gap, and each method has its own lowest charge there. The elements have r²SCAN's structures and magnetic orders in each method, but for weak moments and moves worth under 0.05 eV, and any change that r²SCAN found in a larger supercell is added in each. Unless it's noted otherwise, the r²SCAN and rev-vdW-DF2 values are VASP's, shifted by our DFT code's difference from it on single points in r²SCAN. The HSE06 value comes from the same code and supercells as its levels, with no dispersion forces. The rev-vdW-DF2 value comes from single points in VASP on r²SCAN's structures and spins, at each charge within 0.5 eV of the lowest in r²SCAN. HSE06's and rev-vdW-DF2's formation energies haven't been checked against measurements.", "r²SCAN": {"program": "VASP, shifted towards our DFT code", "charge": 1, "energy_eV": 5.56}, "HSE06": {"program": "our DFT code", "charge": 1, "energy_eV": 5.21, "by_charge_with_fermi_level_at_valence_band_top_eV": {"+1": 0.49, "−1": 12.24, "−3": 30.99, "−4": 40.39}}, "rev-vdW-DF2": {"program": "VASP, shifted towards our DFT code", "charge": 1, "energy_eV": 5.63}, "agreement": {"on_the_sign": "they agree", "spread_eV": 0.42, "spread_as_percent_of_the_mean_size": 8}}, "explaining_quantities": {"about": "These are for the first supercell, and the charges that came out stable, except those whose energy is only an estimate. Each functional relaxes from the last one's structure, and stops once it's predicted to gain under 8 meV more (16 in r²SCAN, after its first step), so distances may be a few hundredths of an Å off its own minimum, or still the last one's. One k-point can split bonds that should be equal, by as much as 6% for a soft centre in a narrow gap, and so a splitting of that size doesn't show a real distortion. A guest's move off its site may be false too. Orbitals are Kohn–Sham ones at the supercell's one k-point, which misses the band edges, and count from that functional's own valence-band top with no correction for the cell's charge, so they aren't transition levels. The nearest atoms needn't all be bonded.", "host_band_edges_on_r²SCAN's_structure_with_the_mean_potentials_aligned": {"r²SCAN": {"valence_band_top_eV": 0.0, "conduction_band_bottom_eV": 8.04}, "HSE06": {"valence_band_top_eV": -1.04, "conduction_band_bottom_eV": 8.41}}, "host_static_permittivity_in_r²SCAN_principal_values": [7.2, 7.2, 7.2], "r²SCAN": {"moments_and_shares": "within VASP's atomic spheres", "nearest_atoms_of_the_replaced_atom_Å": {"F": [2.35, 2.35, 2.35, 2.35, 2.35, 2.35, 2.35, 2.35]}, "by_charge": {"+1": {"nearest_atoms_Å": {"F": [1.87, 1.87, 1.87, 1.87, 2.44, 2.46, 2.48, 2.5]}, "guest_off_its_site_Å": 0.02, "largest_move_of_a_host_atom_Å": 0.5, "the_cell's_moment_μB": 0, "highest_filled_orbital": {"eV": -0.09, "percent_on_the_guest": 0}, "lowest_empty_orbital": {"eV": 6.8, "percent_on_the_guest": 55}}, "-1": {"no_atom_moved_in_this_functional": true, "nearest_atoms_Å": {"F": [2.52, 2.52, 2.53, 2.53, 2.54, 2.54, 2.54, 2.55]}, "guest_off_its_site_Å": 0.01, "largest_move_of_a_host_atom_Å": 0.19, "the_cell's_moment_μB": 0, "highest_filled_orbital": {"eV": 3.35, "percent_on_the_guest": 60}, "lowest_empty_orbital": {"eV": 8.54, "percent_on_the_guest": 30}}, "-3": {"nearest_atoms_Å": {"F": [2.41, 2.42, 2.93, 2.99, 3.22, 3.26], "Ca": [3.29, 3.3]}, "guest_off_its_site_Å": 0.82, "largest_move_of_a_host_atom_Å": 1.76, "the_cell's_moment_μB": 0, "highest_filled_orbital": {"eV": 5.94, "percent_on_the_guest": 55}, "lowest_empty_orbital": {"eV": 6.99, "percent_on_the_guest": 56}}, "-4": {"nearest_atoms_Å": {"F": [2.46, 2.51, 3.24, 3.28], "Ca": [3.12, 3.13, 3.15, 3.15]}, "guest_off_its_site_Å": 1.02, "largest_move_of_a_host_atom_Å": 1.82, "the_cell's_moment_μB": 1, "moment_on_the_guest_μB": 0.22, "highest_filled_orbital": {"eV": 6.35, "percent_on_the_guest": 57}, "lowest_empty_orbital": {"eV": 7.61, "percent_on_the_guest": 41}}}}, "HSE06": {"moments_and_shares": "Hirshfeld's and Voronoi's, in our DFT code", "nearest_atoms_of_the_replaced_atom_Å": {"F": [2.35, 2.35, 2.35, 2.35, 2.35, 2.35, 2.35, 2.35]}, "by_charge": {"+1": {"nearest_atoms_Å": {"F": [1.85, 1.85, 1.85, 1.85, 2.47, 2.5, 2.52, 2.54]}, "guest_off_its_site_Å": 0.01, "largest_move_of_a_host_atom_Å": 0.52, "the_cell's_moment_μB": 0, "highest_filled_orbital": {"eV": -0.08, "percent_on_the_guest": 0}, "lowest_empty_orbital": {"eV": 8.66, "percent_on_the_guest": 32}}, "-1": {"nearest_atoms_Å": {"F": [2.54, 2.55, 2.55, 2.55, 2.56, 2.56, 2.56, 2.57]}, "guest_off_its_site_Å": 0.01, "largest_move_of_a_host_atom_Å": 0.2, "the_cell's_moment_μB": 0, "highest_filled_orbital": {"eV": 3.79, "percent_on_the_guest": 57}, "lowest_empty_orbital": {"eV": 9.93, "percent_on_the_guest": 17}}, "-3": {"nearest_atoms_Å": {"F": [2.42, 2.42, 2.93, 2.99, 3.21, 3.24], "Ca": [3.3, 3.31]}, "guest_off_its_site_Å": 0.81, "largest_move_of_a_host_atom_Å": 1.74, "the_cell's_moment_μB": 0, "highest_filled_orbital": {"eV": 6.78, "percent_on_the_guest": 47}, "lowest_empty_orbital": {"eV": 8.41, "percent_on_the_guest": 45}}, "-4": {"nearest_atoms_Å": {"F": [2.46, 2.51, 3.24, 3.28], "Ca": [3.14, 3.14, 3.15, 3.15]}, "guest_off_its_site_Å": 1.0, "largest_move_of_a_host_atom_Å": 1.8, "the_cell's_moment_μB": 1, "moment_on_the_guest_μB": 0.47, "highest_filled_orbital": {"eV": 7.18, "percent_on_the_guest": 48}, "lowest_empty_orbital": {"eV": 8.93, "percent_on_the_guest": 38}}}}, "DD-RSH-CAM": {"moments_and_shares": "Hirshfeld's and Voronoi's, in our DFT code", "nearest_atoms_of_the_replaced_atom_Å": {"F": [2.35, 2.35, 2.35, 2.35, 2.35, 2.35, 2.35, 2.35]}, "by_charge": {"+1": {"nearest_atoms_Å": {"F": [1.8, 1.8, 1.81, 1.81, 2.53, 2.56, 2.58, 2.6]}, "guest_off_its_site_Å": 0.01, "largest_move_of_a_host_atom_Å": 0.56, "the_cell's_moment_μB": 0, "highest_filled_orbital": {"eV": -0.08, "percent_on_the_guest": 0}, "lowest_empty_orbital": {"eV": 13.17, "percent_on_the_guest": 21}}, "-1": {"nearest_atoms_Å": {"F": [2.57, 2.58, 2.58, 2.58, 2.59, 2.59, 2.59, 2.6]}, "guest_off_its_site_Å": 0.01, "largest_move_of_a_host_atom_Å": 0.24, "the_cell's_moment_μB": 0, "highest_filled_orbital": {"eV": 4.96, "percent_on_the_guest": 62}, "lowest_empty_orbital": {"eV": 13.69, "percent_on_the_guest": 23}}, "-3": {"nearest_atoms_Å": {"F": [2.44, 2.44, 2.98, 3.03, 3.27, 3.32], "Ca": [3.33, 3.34]}, "guest_off_its_site_Å": 0.8, "largest_move_of_a_host_atom_Å": 1.69, "the_cell's_moment_μB": 0, "highest_filled_orbital": {"eV": 8.6, "percent_on_the_guest": 50}, "lowest_empty_orbital": {"eV": 12.22, "percent_on_the_guest": 46}}, "-4": {"nearest_atoms_Å": {"F": [2.5, 2.55, 3.29, 3.32], "Ca": [3.18, 3.18, 3.18, 3.19]}, "guest_off_its_site_Å": 0.97, "largest_move_of_a_host_atom_Å": 1.77, "the_cell's_moment_μB": 1, "moment_on_the_guest_μB": 0.49, "highest_filled_orbital": {"eV": 8.87, "percent_on_the_guest": 52}, "lowest_empty_orbital": {"eV": 12.76, "percent_on_the_guest": 38}}, "-5": {"nearest_atoms_Å": {"F": [2.52, 3.3, 3.35, 3.39, 3.47], "Ca": [3.1, 3.14, 3.18]}, "guest_off_its_site_Å": 0.89, "largest_move_of_a_host_atom_Å": 1.63, "the_cell's_moment_μB": 0, "highest_filled_orbital": {"eV": 9.01, "percent_on_the_guest": 46}, "lowest_empty_orbital": {"eV": 12.78, "percent_on_the_guest": 34}}}}}, "structure": {"host": {"relaxed_in": "r²SCAN", "relaxed_by": "our DFT code", "cell": {"a": 5.438}, "sites": [["Ca", "4a", 0, 0, 0], ["F", "8c", 0.25, 0.25, 0.25]], "starting_structure": "a measured one from the Crystallography Open Database"}, "defect_in_r²SCAN": {"supercell_vectors_Å": [[-2.719, 5.438, 8.157], [8.157, 5.438, 2.719], [-8.157, 5.438, -2.719]], "the_16_nearest_atoms_from_the_guest_by_charge_Å": {"+1": [["F", -1.07, -1.07, 1.09], ["F", 1.09, -1.05, -1.1], ["F", -1.08, 1.07, -1.09], ["F", 1.11, 1.06, 1.07], ["F", -1.37, 1.44, 1.41], ["F", -1.42, -1.44, -1.4], ["F", 1.45, -1.45, 1.39], ["F", 1.42, 1.46, -1.45], ["Ca", 0.07, -2.73, 2.69], ["Ca", -2.71, 0.05, 2.71], ["Ca", -2.69, 2.73, 0.04], ["Ca", -0.04, -2.72, -2.71], ["Ca", -2.7, -0.04, -2.74], ["Ca", 2.74, -0.04, 2.72], ["Ca", 2.72, 2.73, -0.07], ["Ca", 2.74, 0.05, -2.72]], "-1": [["F", 1.46, -1.45, 1.46], ["F", 1.46, -1.45, -1.46], ["F", 1.46, 1.46, 1.47], ["F", -1.48, -1.45, 1.46], ["F", 1.46, 1.46, -1.47], ["F", -1.47, -1.45, -1.47], ["F", -1.48, 1.46, 1.46], ["F", -1.48, 1.47, -1.48], ["Ca", 2.71, -2.71, 0.01], ["Ca", 0.0, -2.7, -2.72], ["Ca", -0.02, -2.71, 2.71], ["Ca", 2.71, 0.01, 2.71], ["Ca", 2.7, 0.01, -2.72], ["Ca", -2.73, -2.7, -0.01], ["Ca", 2.71, 2.72, 0.0], ["Ca", -0.02, 2.72, 2.71]], "-3": [["F", 1.61, -1.59, -0.84], ["F", -1.63, 1.59, -0.82], ["F", 1.37, -1.37, 2.19], ["F", -1.43, 1.42, 2.21], ["F", -1.57, -1.53, 2.36], ["F", 1.52, 1.6, 2.39], ["Ca", 2.68, 0.11, -1.91], ["Ca", 0.1, 2.71, -1.88], ["Ca", -0.11, -2.68, -1.92], ["Ca", -2.74, -0.08, -1.9], ["F", 2.36, 2.37, -1.55], ["F", -2.38, -2.33, -1.58], ["Ca", -2.7, -2.64, 0.68], ["F", 1.3, -1.3, -3.36], ["Ca", 2.71, 2.64, 0.73], ["F", -1.39, 1.34, -3.36]], "-4": [["F", -1.69, 1.67, -0.65], ["F", 1.72, -1.69, -0.68], ["Ca", -0.1, -2.58, -1.76], ["Ca", 2.6, 0.13, -1.73], ["Ca", 0.13, 2.65, -1.69], ["Ca", -2.64, -0.09, -1.72], ["F", 1.5, -1.45, 2.48], ["F", -1.5, 1.5, 2.51], ["F", -1.61, -1.56, 2.59], ["F", 1.59, 1.65, 2.62], ["F", -2.39, -2.35, -1.44], ["F", 2.42, 2.39, -1.41], ["F", 1.32, -1.3, -3.23], ["F", -1.36, 1.37, -3.21], ["Ca", -2.65, -2.61, 0.84], ["F", 1.3, 1.38, -3.35]]}}}, "notes": {"on all the methods": ["Charges from +1 to −5 were calculated, in a supercell of 60 atoms whose images lie 10.2 Å apart. There, at one mean-value k-point, away from Γ, VASP relaxed 92 defect structures with PBEsol, and then, with r²SCAN, the best at each charge that the defect held. A relaxation stops, often at its first step in the second functional, once it is predicted to gain under 4 meV more in the first or 8 meV in the second (16 after its first step), and that gain is counted. One that runs out of steps may have up to 50 meV left. The size correction (after Kumagai and Oba) uses a static permittivity of 7.2. Of the structures in PBEsol, 44 began from random distortions, at charges of +1, 0, −1, −2 and −4. Where PBEsol left other forms near the best there, the lowest few were relaxed in r²SCAN too. Last, 17 in PBEsol began from the best structure of a nearby charge, which led to a lower state at a charge of −3. That stage, with its finds carried to nearby charges, lowered the first supercell's own state by 0.84 eV at −3. Since the first supercell's size can decide between close structures, three more of them, at a charge of +1, were relaxed in r²SCAN in a larger one too. No clearly lower state came of that.", "Only the nearest neighbours are listed, so longer bonds may be left out.", "Every value leaves out spin–orbit coupling, which in r²SCAN hardly changes the host's gap.", "The host was relaxed with its symmetry kept. On a coarser k-mesh that both codes took, VASP's gap with the supercell's PAW files differs from our DFT code's in HSE06 by −0.006 eV (−0.1%), and in DD-RSH-CAM by −0.030 eV (−0.2%).", "DD-RSH-CAM's share of exact exchange comes from the electronic permittivity in r²SCAN, and wasn't made self-consistent. Fitted to the screening in the random-phase approximation on r²SCAN's bands, its inverse range is 1.51 Å⁻¹.", "The search can still miss a lower structure. In 91 settled defects of a random sample, twelve further random starting structures at each charge that they held lowered the least energy at some Fermi level by over 0.1 eV in 11, in r²SCAN's first supercell. The median of those falls was 0.4 eV (17% of the gap), and the largest 1.9 eV. Counting unstable charges too, 27 of 424 states fell by over 0.1 eV. This record's values include no such further random structures.", "To scale any error here, 0.1 eV is 1.1% of this crystal's gap in HSE06. The tests and other runs of ours that the methods' notes cite mostly used earlier builds of the programs."], "on r²SCAN": ["Aligned by the mean electrostatic potential, HSE06's valence-band top lies 1.04 eV below r²SCAN's, and its conduction-band bottom 0.37 eV above r²SCAN's, whose gap is 8.04 eV with the supercell's settings. Unless it is said below, a deep level stays put while those edges move, so its depth changes by that edge's shift.", "With r²SCAN, VASP also relaxed the states that are stable or nearly so in a larger supercell, of 117 atoms whose images lie 12.8 Å apart, and corrected them likewise. That changed their energies by +0.03 eV at +1, 0.00 eV at 0, +0.04 eV at −1, −0.02 eV at −2, +0.06 eV at −3 and +0.16 eV at −4. The results include those changes, while the structures and the relaxation that follows a capture are the first cell's. Any other charge takes the change of the nearest one that was repeated. Counting from the valence-band top, the first cell alone gave (+1/−1) at 5.74 eV; (−1/−3) at 9.24 eV; (−3/−4) at 9.24 eV.", "The level (+1/−1) takes more than one electron at once (negative U), and there the charge 0 lies 0.34 eV higher. The level (−1/−3) takes more than one electron at once (negative U), and there the charge −2 lies 0.25 eV higher.", "At a charge of +1, it has 8 F at 1.87 to 2.50 Å, where Ca had 8 F at 2.35 Å. At a charge of −1, it has 8 F at 2.52 to 2.55 Å, where Ca had 8 F at 2.35 Å. At a charge of −3, it has 3 F at 2.41 to 2.93 Å, where Ca had 8 F at 2.35 Å (of which 5 F are now 2.99 to 3.69 Å away), and lies 0.8 Å off the site, and 2 F atoms have moved 1.7 to 1.8 Å away from the defect's site. At a charge of −4, with one unpaired electron and 57% of the atoms' spin on one Ga, it has 2 F at 2.46 to 2.51 Å, where Ca had 8 F at 2.35 Å (of which 6 F are now 3.24 to 3.68 Å away), and lies 1.0 Å off the site, and 2 F atoms have moved 1.8 Å away from the defect's site.", "At a charge of −5 it or the atoms near it can rearrange, but the best such structure that was found misses being stable by 0.61 eV where it comes nearest: it has 1 F at 2.55 Å and 2 Ca at 3.08 Å, where Ca had 8 F at 2.35 Å (of which 7 F are now 3.21 to 3.79 Å away), and lies 0.9 Å off the site, and 3 F atoms have moved 1.4 to 1.7 Å away from the defect's site.", "At a charge of −1 the defect can capture a hole from the valence-band top, which frees 5.41 eV. The atoms then move, by 3.0 amu^½ Å in mass-weighted distance, and give 2.06 eV to phonons, so the emission peaks at 3.35 eV. Of that relaxation, 0.66 eV is the correction for the cell's size, mostly for the ions' polarisation beyond it. The motion and its forces are only those within the cell. By the forces that set off that motion, the phonons' mean energy is 39 meV, and so the Huang–Rhys factor is 53. That makes the band 0.67 eV wide at half its height in the cold, and 0.84 eV at 300 K. The two states' parabolas cross 1.4 eV up, which is the classical barrier to capture without light. Any error in HSE06's gap passes into these energies. This capture is at the level (0/−1), 5.41 eV above the valence-band top and 4.04 eV below the conduction-band bottom. That isn't among the levels above, since the state at a charge of 0 misses being stable by 0.34 eV where it comes nearest. In that state, with one unpaired electron and 63% of the atoms' spin on one Ga, it has 8 F at 2.31 Å, where Ca had 8 F at 2.35 Å. Stiff modes rule the phonons' mean energy, so the Huang–Rhys factor is a lower bound. The hole is taken from its band's edge, though by this method it first traps itself in this crystal, by 1.76 eV, which would lower the zero-phonon line by as much. In our tests of an earlier version of this method in GaN, emission peaks were 0.15 to 0.9 eV too low, or 4 to 26% of its gap.", "That near the conduction-band bottom, and at so high a charge, (−1/−3) and (−3/−4) may not lie in the gap at all, given the error of the correction for the cell's size.", "F₂ is taken as no richer than at 1000 K and 1 bar, and all else is at 0 K. With the Fermi level less than 4.11 eV above the valence-band top, or less than 2.06 eV below the conduction-band bottom, its energy is below zero, so it would form until it had pushed the Fermi level back.", "The size correction reaches 6.0 eV in the first supercell, so the energy at a charge of −3, −4 and −5 is less sure. The level (−1/−3) lies inside r²SCAN's own conduction band, and would leave the gap if it moved with that edge to HSE06's. The level (−3/−4) lies inside r²SCAN's own conduction band, and would leave the gap if it moved with that edge to HSE06's. HSE06 often makes so wide a gap too narrow, by a few tenths of an eV or, in the widest, by over 2 eV, so levels may lie further from one edge or both than is given, and one just inside the true gap may be missed. The edges' error also passes into the formation energies of charged states, and of those with a shallow or localised carrier.", "The chemical potentials rest on energies at 0 K in r²SCAN, by our DFT code, of the elements, the host and any competing phases, each relaxed within its symmetry and searched for lower magnetic states in small cells. Those phases were picked from lists of known and predicted crystals by earlier calculations and learned potentials' estimates, so one may have been missed. Unmeasured cells that seem to be only the host with a little of the guest weren't counted.", "The potentials depend on a compound of which our lists have no measured structure. If it isn't really so stable, the defect would usually cost less."], "on HSE06": ["Our DFT code then relaxed the perfect cell and eight of the defect's structures in HSE06, on the same lattice. The perfect cell's atoms hardly moved. The valence-band top is the perfect cell's highest level, moved by HSE06's step from its k-point to the true top, and the gap of 9.4 eV is HSE06's by our DFT code.", "At each structure's end our DFT code searched for a lower electronic state, with the net spin free. The atoms were held in that search, so it can miss a state that is lower only once they have moved. For the states that count it found none more than 0.03 eV lower.", "With r²SCAN, VASP also relaxed the states that are stable or nearly so in a larger supercell, of 117 atoms whose images lie 12.8 Å apart, and corrected them likewise. That changed their energies by +0.03 eV at +1, 0.00 eV at 0, +0.04 eV at −1, −0.02 eV at −2, +0.06 eV at −3 and +0.16 eV at −4. HSE06 wasn't run in that cell, and its energies at those charges are given the same changes. Any other charge takes the change of the nearest one that was repeated.", "As the Fermi level rises through the gap, the defect's charge goes from +1 to −1, then −3, then −4. (+1/−1) lies 5.88 eV above the valence-band top and 3.57 eV below the conduction-band bottom. It takes more than one electron at once (negative U), and there the charge 0 lies 0.57 eV higher. (−1/−3) lies 9.37 eV above the valence-band top and 0.07 eV below the conduction-band bottom. It takes more than one electron at once (negative U), and there the charge −2 lies 0.15 eV higher. (−3/−4) lies 9.40 eV above the valence-band top and 0.05 eV below the conduction-band bottom.", "Counting from the valence-band top, the study from r²SCAN's energies, in the same gap, has (+1/−1) at 5.75 eV; (−1/−3) at 9.25 eV; (−3/−4) at 9.33 eV.", "At a charge of +1, it has 8 F at 1.85 to 2.54 Å, where Ca had 8 F at 2.35 Å. At a charge of −1, it has 8 F at 2.55 Å, where Ca had 8 F at 2.35 Å. At a charge of −3, it has 3 F at 2.42 to 2.93 Å, where Ca had 8 F at 2.35 Å (of which 5 F are now 2.99 to 3.68 Å away), and lies 0.8 Å off the site, and 2 F atoms have moved 1.7 Å away from the defect's site. At a charge of −4, with one unpaired electron and 47% of the atoms' spin on one Ga, it has 2 F at 2.46 to 2.51 Å, where Ca had 8 F at 2.35 Å (of which 6 F are now 3.24 to 3.67 Å away), and lies 1.0 Å off the site, and 2 F atoms have moved 1.8 Å away from the defect's site.", "At a charge of −5 it can rearrange, but the best such structure that was found misses being stable by 0.58 eV where it comes nearest: it has 1 F at 2.50 Å and 1 Ca at 3.03 Å, where Ca had 8 F at 2.35 Å (of which 7 F are now 3.24 to 3.74 Å away), and lies 1.0 Å off the site, and 3 F atoms have moved 1.3 to 1.7 Å away from the defect's site.", "The defect's own relaxation in HSE06 gained 0.05 eV at +1, 0.00 eV at 0, 0.01 eV at −1, 0.02 eV at −2, 0.03 eV at −3, 0.03 eV at −4 and 0.04 eV at −5.", "The following capture's numbers are only for information, and aren't settled, since one of its two states isn't counted as stable. At a charge of −3 the defect can capture a hole from the valence-band top, which frees 9.22 eV. The atoms then move, by 9.0 amu^½ Å in mass-weighted distance, and give 1.83 eV to phonons, so the emission peaks at 7.39 eV. Of that relaxation, 0.39 eV is the correction for the cell's size, mostly for the ions' polarisation beyond it. The motion and its forces are only those within the cell. By the forces that set off that motion, the phonons' mean energy is 26 meV, and so the Huang–Rhys factor is 72. That makes the band 0.51 eV wide at half its height in the cold, and 0.75 eV at 300 K. The two states' parabolas cross 7.4 eV up, which is the classical barrier to capture without light. Any error in HSE06's gap passes into these energies. This capture is at the level (−2/−3), 9.22 eV above the valence-band top and 0.22 eV below the conduction-band bottom. That isn't among the levels above, since the state at a charge of −2 misses being stable by 0.15 eV where it comes nearest. In that state, with one unpaired electron and 42% of the atoms' spin on one Ga, it has 4 F at 2.43 Å, where Ca had 8 F at 2.35 Å (of which 4 F are now 3.09 Å away), and lies 0.7 Å off the site.", "That near the conduction-band bottom, and at so high a charge, (−1/−3) and (−3/−4) may not lie in the gap at all, given the error of the correction for the cell's size.", "HSE06 often makes so wide a gap too narrow, by a few tenths of an eV or, in the widest, by over 2 eV, so levels may lie further from one edge or both than is given, and one just inside the true gap may be missed."], "on DD-RSH-CAM": ["Our DFT code then relaxed the perfect cell and eight of the defect's structures in DD-RSH-CAM, on the same lattice. The perfect cell's atoms hardly moved. The valence-band top is the perfect cell's highest level, moved by DD-RSH-CAM's step from its k-point to the true top, and the gap of 13.3 eV is DD-RSH-CAM's by our DFT code. DD-RSH-CAM's share of exact exchange falls from 100% at short range to 46% at long range, which is the inverse of the crystal's electronic permittivity, and is half way between at 0.3 Å.", "At each structure's end our DFT code searched for a lower electronic state, with the net spin free. The atoms were held in that search, so it can miss a state that is lower only once they have moved. For the states that count it found none more than 0.03 eV lower.", "With r²SCAN, VASP also relaxed the states that are stable or nearly so in a larger supercell, of 117 atoms whose images lie 12.8 Å apart, and corrected them likewise. That changed their energies by +0.03 eV at +1, 0.00 eV at 0, +0.04 eV at −1, −0.02 eV at −2, +0.06 eV at −3 and +0.16 eV at −4. DD-RSH-CAM wasn't run in that cell, and its energies at those charges are given the same changes. Any other charge takes the change of the nearest one that was repeated.", "As the Fermi level rises through the gap, the defect's charge goes from +1 to −1, then −3, then −4, then −5. (+1/−1) lies 8.98 eV above the valence-band top and 4.36 eV below the conduction-band bottom. It takes more than one electron at once (negative U), and there the charge 0 lies 0.93 eV higher. (−1/−3) lies 12.14 eV above the valence-band top and 1.20 eV below the conduction-band bottom. It takes more than one electron at once, but there the charge −2 lies 0.05 eV higher, so near that a negative U isn't shown. (−3/−4) lies 12.16 eV above the valence-band top and 1.19 eV below the conduction-band bottom. (−4/−5) lies 12.81 eV above the valence-band top and 0.53 eV below the conduction-band bottom.", "Counting from the valence-band top, the study from r²SCAN's energies, in HSE06's gap of 9.4 eV, has (+1/−1) at 5.75 eV; (−1/−3) at 9.25 eV; (−3/−4) at 9.33 eV. That puts (+1/−1) 3.70 eV, (−1/−3) 0.20 eV and (−3/−4) 0.11 eV below HSE06's conduction-band bottom.", "At a charge of +1, it has 5 F at 1.80 to 2.53 Å, where Ca had 8 F at 2.35 Å (of which 3 F are now 2.56 to 2.60 Å away). At a charge of −1, it has 8 F at 2.57 to 2.60 Å, where Ca had 8 F at 2.35 Å. At a charge of −3, it has 2 F at 2.44 Å, where Ca had 8 F at 2.35 Å (of which 6 F are now 2.98 to 3.65 Å away), and lies 0.8 Å off the site, and 2 F atoms have moved 1.7 Å away from the defect's site. At a charge of −4, with one unpaired electron and 49% of the atoms' spin on one Ga, it has 2 F at 2.50 to 2.55 Å, where Ca had 8 F at 2.35 Å (of which 6 F are now 3.29 to 3.65 Å away), and lies 1.0 Å off the site, and 2 F atoms have moved 1.8 Å away from the defect's site. At a charge of −5, it has 1 F at 2.52 Å, where Ca had 8 F at 2.35 Å (of which 7 F are now 3.30 to 3.72 Å away), and lies 0.9 Å off the site, and 3 F atoms have moved 1.3 to 1.6 Å away from the defect's site.", "The defect's own relaxation in DD-RSH-CAM gained 0.17 eV at +1, 0.00 eV at 0, 0.03 eV at −1, 0.06 eV at −2, 0.07 eV at −3, 0.10 eV at −4 and 0.11 eV at −5.", "The following capture's numbers are only for information, and aren't settled, since one of its two states isn't counted as stable. At a charge of −3 the defect can capture a hole from the valence-band top, which frees 12.09 eV. The atoms then move, by 8.4 amu^½ Å in mass-weighted distance, and give 1.90 eV to phonons, so the emission peaks at 10.19 eV. Of that relaxation, 0.44 eV is the correction for the cell's size, mostly for the ions' polarisation beyond it. The motion and its forces are only those within the cell. By the forces that set off that motion, the phonons' mean energy is 27 meV, and so the Huang–Rhys factor is 70. That makes the band 0.54 eV wide at half its height in the cold, and 0.77 eV at 300 K. The two states' parabolas cross 13.7 eV up, which is the classical barrier to capture without light. Any error in DD-RSH-CAM's gap passes into these energies. This capture is at the level (−2/−3), 12.09 eV above the valence-band top and 1.25 eV below the conduction-band bottom. That isn't among the levels above, since the state at a charge of −2 misses being stable by 0.05 eV where it comes nearest. In that state, with one unpaired electron and 47% of the atoms' spin on one Ga, it has 4 F at 2.45 Å, where Ca had 8 F at 2.35 Å (of which 4 F are now 3.20 Å away), and lies 0.7 Å off the site.", "At a charge of −5 the correction for the cell's size is 6.2 eV. It takes the charge as a point, and hasn't been tested here at so high a charge, so what rests on that state is less sure than usual.", "In our tests on seven alkali halides, DD-RSH-CAM's gap was within 0.45 eV of the measured one in five, and 0.8 and 1.3 eV too wide in the two fluorides. So this gap may be too wide, and levels may lie nearer one edge or both than is given."]}, "run_times": ["HSE06 single point, with a search for lower states, in our DFT code, 2 runs (60 atoms): 194 to 227 s each on 8 vCPUs (AMD EPYC, Intel Xeon).", "HSE06 relaxation, with a search for lower states, in our DFT code, 9 runs (60 atoms): 82 to 1,465 s each on 8 vCPUs (AMD EPYC, Intel Xeon).", "HSE06 band edges of the host in our DFT code (3 atoms): 7 s on 16 vCPUs (AMD EPYC).", "DD-RSH-CAM single point, with a search for lower states, in our DFT code, 2 runs (60 atoms): 270 to 935 s each on 8 vCPUs (AMD EPYC, Intel Xeon).", "DD-RSH-CAM relaxation, with a search for lower states, in our DFT code, 9 runs (60 atoms): 139 to 4,348 s each on 8 vCPUs (AMD EPYC, Intel Xeon).", "DD-RSH-CAM band edges of the host in our DFT code (3 atoms): 8 s on 16 vCPUs (AMD EPYC).", "HSE06 single point of a reference in our DFT code, 2 runs (1 to 4 atoms): 13 to 37 s each on 8 vCPUs (AMD EPYC).", "r²SCAN single point, with a search for lower states, in our DFT code, 5 runs (60 atoms): 30 to 383 s each on 8 vCPUs (AMD EPYC, Intel Xeon).", "r²SCAN single point of a reference in our DFT code, 2 runs (1 to 4 atoms): 3 to 5 s each on 8 vCPUs (AMD EPYC).", "G₀W₀ of the host in our DFT code (3 atoms): 6 s on 16 vCPUs (AMD EPYC).", "G₀W₀ of a doped supercell in our DFT code, 3 runs (60 atoms): 272 to 392 s each on 16 vCPUs (Intel Xeon)."]}